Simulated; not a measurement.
{"formula": "CdPdF6", "space_group": "R-3", "property": "point defect", "of": {"defect": "Y on Cd's site"}, "method": {"name": "DD-RSH-CAM supercell at one k-point, with the atoms held where r²SCAN left them after a search in PBEsol, and corrected for its size", "program": "VASP 6.6.1, with our DFT code for the band gap and the permittivities, and pydefect 0.10.1 for the correction", "known_error": "Seventeen donors' levels were 0.19 eV from measured ones on average, but the six deeper than 0.1 eV were 0.4 off and the worst 1.7."}, "notes": ["Charges from +1 to −1 were calculated, in a supercell of 64 atoms whose images lie 10.2 Å apart. There, at one mean-value k-point, away from Γ, VASP relaxed nine defect structures with PBEsol, and then, with r²SCAN, the best at each charge that the defect held. A relaxation stops, often at its first step in the second functional, once it is predicted to gain under 4 meV more in the first or 8 meV in the second, and that gain is counted. One that runs out of steps may have up to 50 meV left. The size correction (after Kumagai and Oba) uses a static permittivity of 5.4 to 6.2 by axis.", "VASP then ran DD-RSH-CAM on three of the defect's structures and on the perfect cell, with the atoms held. Those are the states that were stable in r²SCAN or might become so, and the hybrid hasn't tested any other charge. The valence-band top is the perfect cell's highest level, moved by r²SCAN's step from its k-point to the true top, and the gap of 7.3 eV is DD-RSH-CAM's by our DFT code. DD-RSH-CAM's share of exact exchange falls from 100% at short range to 32% at long range, which is the inverse of the crystal's electronic permittivity, and is half way between at 0.4 Å. Where a band edge is made of d levels whose shell isn't full, DD-RSH-CAM's gap can be far too wide: by 1 to 3 eV in the monoxides from MnO to NiO (Liu et al., 2020, J. Phys.: Condens. Matter 32, 015502). In our tests it is 0.7 eV too wide in TiO₂, whose shell is empty, and in LiCoO₂, whose cobalt has no moment, it is 6.5 eV where HSE06 gives 4.2.", "Only the nearest neighbours are listed, so longer bonds may be left out.", "The remaining notes are on the crystal's structure and ground state.", "In our tests on compounds of Rh, Ir, Pd, Pt or Au with oxygen or a halogen, the gap in r²SCAN was typically 30 to 50% narrower than HSE06's, which may itself be too wide."], "caution": "Some of these results are doubtful; see the notes after them.", "values": {"host_band_gap_eV": 7.28, "stable_charges": [1, 0], "further_charges_may_be_stable": true, "transition_levels": [{"charges": "+1/0", "above_valence_band_eV": 4.87, "below_conduction_band_eV": 2.4}]}, "structure": {"cell": {"a": 5.085, "c": 14.476}, "sites": [["Cd", "3a", 0, 0, 0], ["Pd", "3b", 0, 0, 0.5], ["F", "18f", 0.0217, 0.3673, 0.0892]], "relaxed_in": "r²SCAN", "starting_structure": "a calculated one from the Materials Project"}, "ground_state": {"method": "r²SCAN", "program": "our DFT code", "energy_above_hull_meV_per_atom": 0, "magnetic_order": "none"}, "notes_on_the_results": {"notes": ["As the Fermi level rises through the gap, the defect's charge goes from +1 to 0. (+1/0) lies 4.87 eV above the valence-band top and 2.40 eV below the conduction-band bottom. No negative state was found to be stable in the gap (but no starting structure put a second electron into the first one's distortion).", "Counting from the valence-band top, the study from r²SCAN's energies, in HSE06's gap of 4.1 eV, has (+1/0) at 2.33 eV. That puts (+1/0) 1.75 eV below HSE06's conduction-band bottom. That study's energy at a charge of 0 isn't plain r²SCAN's, whose self-interaction tends to spread a carrier. The trapped electron's energy is taken from its orbital, as calculated in the same structure without that carrier.", "At a charge of +1, it has 6 F at 2.19 Å, where Cd had 6 F at 2.23 Å. At a charge of 0, with one unpaired electron and 77% of the atoms' spin on one Pd, it has 6 F at 2.07 to 2.23 Å, where Cd had 6 F at 2.23 Å.", "At a charge of 0, DD-RSH-CAM leaves a force of 1.5 eV/Å, net of any in the perfect cell, on an atom, so that state might gain up to some tenths of an eV by relaxing. With self-interaction taken out, the study in r²SCAN traps an electron 1.75 eV from the conduction-band bottom, at a charge of 0. Methods can differ by half an eV or more on such a carrier, even on one structure.", "At a charge of −1 the extra electrons spread widely from each of the search's usual starting structures that settled in PBEsol, whose conduction band lies too low. So three distorted starting structures were relaxed again at a k-point where that band lies 0.06 eV higher. None gave a settled structure with those electrons localised in the gap. A DX centre isn't ruled out."]}, "run_times": {"this_property": ["Our DFT code, r²SCAN DFPT permittivity and Born charges with their ground state (8 atoms, 162 k-points, further k-points of its own for the field's response): 9 s on 16 vCPUs (AMD EPYC).", "Our DFT code, RPA@r²SCAN dielectric matrix at one q-point with its ground state (8 atoms, 4 k-points, 970 empty bands, 150 eV screening cutoff): 15 s on 16 vCPUs (Intel Xeon).", "Our DFT code, DD-RSH-CAM single point (8 atoms, 98 k-points): 29 s on 16 vCPUs (Intel Xeon).", "Our DFT code, DD-RSH-CAM's screened stand-in single point with band energies (8 atoms, 98 k-points, bands at 1 k-point): 37 s on 16 vCPUs (Intel Xeon).", "Our DFT code, r²SCAN single point (8 atoms, 98 k-points): 5 s on 4 vCPUs (Intel Xeon).", "Our DFT code, HSE06 single point with band energies (8 atoms, 98 k-points, bands at 1 k-point): 40 s on 16 vCPUs (Intel Xeon).", "Our DFT code, r²SCAN single point with band energies (8 atoms, 196 k-points, bands at 4 k-points): 10 s on 4 vCPUs (Intel Xeon).", "Our DFT code, r²SCAN DFPT Γ-point phonons, permittivity and Born charges with their ground state (8 atoms, 162 k-points, further k-points of its own for the field's response): 20 s on 16 vCPUs (Intel Xeon).", "pydefect, finite-size charge corrections, 14 runs: 1 to 4 s each on 4 vCPUs, summing to 33 s.", "Its runs, timed or not, include those on the perfect crystal, and the semilocal search for the defect's structures."]}}